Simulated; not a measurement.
{"formula": "C10H4Cl8N2Zn", "space_group": "P4_2nm", "property": "effective masses", "method": {"name": "r²SCAN+rVV10 without spin–orbit coupling or phonons, as the bare bands' conductivity masses, averaged over each edge's carriers at 300 K", "program": "The DFT code and BoltzTraP2 26.3.1"}, "notes": ["A carrier's mass is the harmonic mean over directions.", "The distance to the next band is the least at one k-point, among the states within 0.1 eV of the edge.", "A density-of-states mass gives the effective density of states at 300 K, and can lie under the conductivity mass where a band isn't parabolic.", "Spin–orbit coupling splits a degenerate valence top, and can make the holes' density-of-states mass lighter.", "The remaining notes are on the crystal's structure and ground state.", "In a crystal of molecules, the gap in r²SCAN+rVV10 was typically 35 to 45% narrower than by G₀W₀ in our tests."], "structure": {"cell": {"a": 12.346, "c": 5.228}, "sites": [["Zn", "2a", 0, 0, 0.0014], ["C", "4c", 0.2004, 0.2004, 0.3691], ["C", "8d", 0.054, 0.1865, 0.6705], ["C", "8d", 0.1053, 0.2423, 0.4753], ["N", "4c", 0.0934, 0.0934, 0.7619], ["H", "8d", 0.0208, 0.7838, 0.7532], ["Cl", "4c", 0.2616, 0.2616, 0.1162], ["Cl", "4c", 0.3857, 0.3857, 0.6801], ["Cl", "8d", 0.0484, 0.3588, 0.3598]], "relaxed_in": "r²SCAN+rVV10", "starting_structure": "a measured one from the Crystallography Open Database"}, "values": {"electron_mass_mₑ": 4.3, "electron_masses_by_direction_mₑ": {"in the ab plane": 11, "along c": 2.0}, "electron_density_of_states_mass_mₑ": 4.1, "effective_density_of_conduction_states_at_300_K_per_cm3": 2.1e+20, "conduction_bottom_at": "A", "distance_to_the_next_conduction_band_eV": 0.0, "hole_mass_mₑ": 17, "hole_masses_by_direction_mₑ": {"in the ab plane": 46, "along c": 7.5}, "hole_density_of_states_mass_mₑ": 11, "effective_density_of_valence_states_at_300_K_per_cm3": 9.3e+20, "valence_top_at": "Z", "distance_to_the_next_valence_band_eV": 0.0}, "ground_state": {"method": "r²SCAN+rVV10", "program": "dft", "energy_above_hull_meV_per_atom": 176, "magnetic_order": "none"}, "notes_on_the_results": {"notes": ["Two bands meet at the valence top, to within 5 meV."], "on_the_method": {"known_error": "We have no test on crystals of molecules or on bands as narrow as its electrons' and holes', whose masses depend strongly on the functional, and whose real carriers often hop as small polarons."}}, "run_times": {"this_property": ["r²SCAN+rVV10 single point with band energies, 5 runs (50 atoms, 12 k-points): from 13 s (bands at 15 k-points) to 4.5 min (bands at 320 k-points) on 16 vCPUs, summing to 10 min.", "BoltzTraP2, band interpolation and Boltzmann transport (50 atoms, 12 bands, 64 irreducible k-points): 5 s on 4 vCPUs (AMD EPYC).", "Together these used 2.7 vCPU-hours."]}}